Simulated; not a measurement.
{"formula": "Dy5Au2Bi", "space_group": "I4/mcm", "property": "plasma frequency and Fermi velocity", "method": {"name": "r²SCAN", "program": "Our DFT code and BoltzTraP2 26.3.1", "known_error": "In our tests on 28 metals, its plasma frequencies missed the measured ones by 13% in the median and were mostly too high, most of all in the magnets Fe and FeSn, at 1.7 and 2.6 times the measured."}, "notes": ["BoltzTraP2 interpolated the bands from 2266 irreducible k-points. The sums over the Fermi surface are at 300 K, without spin–orbit coupling. The plasma frequency is Drude's, unscreened. All electrons are taken to have one mean free path λ, which isn't calculated. Correlations that make electrons heavier are left out.", "The remaining notes are on the crystal's structure and ground state.", "Dy is calculated as trivalent, with its 4f electrons held in the core, so their moment and levels are left out. Its PAW file is pslibrary's, regenerated with an added f projector that was set by agreement with VASP.", "The ground state's values with spin–orbit coupling are our DFT code's without it, plus the changes that VASP finds in r²SCAN, since our DFT code can't add it with our PAW files that hold 4f electrons in the core."], "values": {"plasma_frequency_eV": 2.24, "rms_fermi_velocity_1e5_m_per_s": 2.5, "resistivity_times_mean_free_path_1e-16_ohm_m2": 26.4, "lowest_plasma_frequency_eV": 2.06, "highest_plasma_frequency_eV": 2.55, "resistivity_times_mean_free_path_along_best_axis_1e-16_ohm_m2": 22.1, "resistivity_times_mean_free_path_along_worst_axis_1e-16_ohm_m2": 29.3}, "structure": {"cell": {"a": 8.094, "c": 13.047}, "sites": [["Dy", "4c", 0, 0, 0], ["Dy", "16l", 0.1541, 0.6541, 0.1399], ["Au", "8h", 0.3619, 0.8619, 0], ["Bi", "4a", 0, 0, 0.25]], "relaxed_in": "r²SCAN", "starting_structure": "a calculated one from the Materials Project"}, "ground_state": {"method": "r²SCAN", "program": "our DFT code", "energy_above_hull_meV_per_atom": 11, "magnetic_order_without_4f_moments": "none"}, "notes_on_the_results": {"notes": ["The plasma frequency is 2.06 eV in the ab plane and 2.55 along c, with a root mean square of 2.24. On their own k-mesh, these sums have 0.82 states per eV and atom at the Fermi level.", "The resistivity times λ is 29.3 × 10⁻¹⁶ Ω m² in the ab plane and 22.1 along c, with a harmonic mean of 26.4."]}, "run_times": {"this_property": ["Our DFT code, r²SCAN single point with band energies, 12 runs (16 atoms, 5×5×5 k-mesh): from 13 s (bands at 27 k-points) to 98 s (bands at 1,133 k-points) on 16 vCPUs (AMD EPYC), summing to 9.1 min.", "BoltzTraP2, band interpolation and Boltzmann transport, 6 runs (16 atoms, 10 bands): from 4 s (27 irreducible k-points) to 49 s (2,266 irreducible k-points) on 4 vCPUs (AMD EPYC), summing to 76 s.", "Together these used 2.5 vCPU-hours."]}}